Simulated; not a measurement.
{"formula": "Cs2S", "space_group": "Pnma", "property": "relaxed structure and formation energy", "method": {"name": "r²SCAN+rVV10", "program": "dft", "known_error": "On compounds with a large volume per atom in our tests, it missed measured formation enthalpies by 0.06 eV per atom and volumes by 1.7% on average. Its competing phases and elements may have used one too. Put on one zero, their energies agreed within 0.13 meV per atom in nine of ten, but about one magnetic run in fifty ended in another state."}, "notes": ["A learned potential took the relaxation's first steps, and DFT finished it. No distortion of lower symmetry was looked for, except any that an order of spins or orbitals brings, so the crystal may be unstable against one.", "The hull is built from a list of measured and predicted phases of these elements, in the same method. Most of those were relaxed by a learned potential and then loosely by DFT, which in a few left the potential's cell as it was.", "A label such as Cs1 counts that element's sites, in the structure's order.", "The formation energy is relative to bcc Cs and orthorhombic S₈.", "The gap in r²SCAN+rVV10 is typically 20 to 30% too narrow, by our tests."], "structure": {"cell": {"a": 8.416, "b": 5.356, "c": 10.377}, "sites": [["Cs", "4c", 0.0268, 0.25, 0.1769], ["Cs", "4c", 0.1495, 0.25, 0.5731], ["S", "4c", 0.2419, 0.25, 0.8897]], "relaxed_in": "r²SCAN+rVV10", "before_relaxation": {"source": "a measured one from the Crystallography Open Database", "space_group": "Pnma", "cell": {"a": 8.571, "b": 5.383, "c": 10.385}, "sites": [["Cs", "4c", 0.0256, 0.25, 0.1748], ["Cs", "4c", 0.1502, 0.25, 0.5743], ["S", "4c", 0.256, 0.25, 0.8879]]}}, "values": {"formation_energy_eV_per_atom": -1.279, "energy_above_hull_meV_per_atom": 0, "cohesive_energy_eV_per_atom": 2.82, "band_gap_eV": 2.79, "gap_is_direct": false, "least_direct_gap_eV": 2.84, "density_g_per_cm3": 4.23, "volume_Å3_per_atom": 38.98, "magnetic_order": "none", "dimensions_of_bonding": 3, "is_polar": false, "nearest_neighbours_Å": {"Cs–S": 3.38}, "neighbours": {"Cs1": "5 S (1 at 3.49, 2 at 3.57 and 2 at 3.98 Å) and 5 Cs (2 at 3.97, 2 at 4.01 and 1 at 4.10 Å)", "Cs2": "4 S (1 at 3.38, 2 at 3.41 and 1 at 3.45 Å) [CsS₄ tetrahedron, angles 97 to 119°]", "S": "9 Cs at 3.38 to 3.98 Å"}, "lowest_mixture_of_other_formulas": [{"formula": "Cs5S3", "space_group": "I4/m", "share_of_atoms": 0.762, "formation_energy_eV_per_atom": -1.237, "structure_is_by_analogy": true}, {"formula": "Cs4S", "space_group": "Cmmm", "share_of_atoms": 0.238, "formation_energy_eV_per_atom": -0.7, "structure_is_from": "Alexandria"}], "energy_above_that_mixture_meV_per_atom": -170}, "measured": ["Measured at an unlisted temperature: a = 8.571 Å, b = 5.383 Å and c = 10.385 Å (Sommer and Hoppe, Zeitschrift für anorganische und allgemeine Chemie 429, 118, 1977; COD 1525329). The relaxed volume is 2.4% smaller. In the measured cell, the relaxed fractional coordinates put every atom within 0.13 Å of its measured place.", "Measured: cohesive energy 188.6 kcal/mol, or 2.726 eV per atom (experimental atomization energy per formula unit).", "Measured: cohesive energy 2.74 eV per atom (heats of formation).", "Measured: density 4.19 g/cm³ (direct density measurement).", "Measured: formation enthalpy -359.8 kJ/mol, or -1.243 eV/atom (298.15 K, National Bureau of Standards evaluated thermochemical table).", "Measured: formation enthalpy -359.8 kJ/mol (single crystal, 298 K).", "Measured: formation enthalpy -360 kJ/mol (298 K).", "Measured: volume 39.93 Å³/atom (diffraction)."], "notes_on_the_results": {"notes": ["Another structure of this formula, one built by analogy with a form of Cs₂Se, in space group Fm-3m, lies 16 meV per atom above the crystal.", "The relaxed crystal is itself among the listed phases, one from the Materials Project, and the Materials Project or the COD lists a sample in its space group.", "No moments survive from a start with parallel spins.", "The band gap is indirect, from a point near k = (0, 0.43, 0) to Γ. The least direct gap lies at Γ. Here k is in the reciprocal axes of the conventional cell."]}, "run_times": {"relaxation_and_ground_state": ["r²SCAN+rVV10 single point (12 atoms, 24 k-points, spin-polarised): 17 s on 4 vCPUs (AMD EPYC).", "r²SCAN+rVV10 relaxation, 2 runs (12 atoms): 7 s (24 k-points, 7 steps) and 8 s (90 k-points, 2 steps) on 16 vCPUs (AMD EPYC).", "r²SCAN+rVV10 single point with band energies (12 atoms, 24 k-points, bands at 59 k-points): 9 s on 16 vCPUs (AMD EPYC).", "r²SCAN+rVV10 single point with band energies, 2 runs (12 atoms, 24 k-points): 11 s (bands at 7 k-points) and 14 s (bands at 14 k-points) on 4 vCPUs (AMD EPYC).", "Together these used 9.2 vCPU-minutes."]}}